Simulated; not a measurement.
{"reaction": "V(OEt)4 + NH3 → V(NH2)(OEt)3 + EtOH", "what": "Exchange of OEt in tetraethoxovanadium with NH3, in the gas", "ligands": {"OEt": "ethoxo", "NH2": "amido"}, "about": "Each species is calculated as one uncharged molecule in vacuum, in its lowest form found, whatever its form in a real solid, liquid or vapour. Molecules are chosen to fill series, and some have never been made.", "series": ["Exchange of OEt in M(OEt)4 with NH3, in the gas", "Exchange of X in VX4 with NH3, in the gas"], "method": {"program": "The DFT code, in Gaussian basis sets, with all electrons and scalar relativity (X2C).", "structures": "Shapes, conformers and spins were searched with the learned potential OrbMol-v2. The lowest few of each spin were then relaxed in PBE0-D3(BJ), which also gave the harmonic vibrations. That used x2c-TZVPPall on C and H, and the energies' basis on other atoms.", "energies": "Single points on those structures, each with a search for lower electronic states, in x2c-TZVPPall (quadruple zeta from K on) with added diffuse functions, and with no counterpoise correction. Open shells are unrestricted, and so is a singlet where that lowers it. Each species has the spin that is lowest in ωB97M-V, which is the main method. ωB97M(2) is a double hybrid. Its second-order term can fail badly for a partly filled d shell, above all in the first row.", "thermal_terms": "An ideal gas at 1 bar, of rigid rotors with PBE0-D3(BJ)'s unscaled harmonic vibrations. The entropy of modes under about 100 cm⁻¹ is damped by Grimme's formula. Only one conformer counts, so entropies and free energies of floppy molecules are rough. All the methods share these terms, and the spin–orbit shift.", "charges_and_bond_orders": "Intrinsic charges and spin populations come from the DFT code's own form of intrinsic atomic orbitals, and bond orders are Wiberg–Mayer indices in similar orbitals.", "spin_orbit_coupling": "Only degenerate radicals' first-order lowering is counted, from their PBE0 orbitals, or for a free atom from the DFT code's built-in PBE atom."}, "check_against_measurements": "This reaction counts as unchecked, as the check had too few cases like it. On 30 measured exchange enthalpies (nearly all the mean, per ligand, of replacing all of a centre's halides, methyls or hydrides with HF or water), ωB97M-V is off by a mean of 5 kJ/mol (11%), and passes the marks that were set beforehand.", "check_of_the_search": "Of 139 random reactions that were searched again, with 2.5 times the effort and other random starts, 0 of 263 species and 2 of 32 saddles came out over 4 kJ/mol lower. The largest fall in a barrier was 41 kJ/mol (13%). The reaction enthalpies moved by a mean of 0.1 kJ/mol (0.04%). That leaves out 1 whose repeat hadn't ended.", "products_less_reactants": {"enthalpy_at_298_K_kJ_per_mol": {"ωB97M-V": 47.0, "PBE0-D3(BJ)": 46.7, "r²SCAN-D4": 52.6, "ωB97M(2)": 50.9}, "agreement": "The 4 values agree on its sign. They span 6 kJ/mol, or 12% of ωB97M-V's.", "its_parts_kJ_per_mol": {"ωB97M-V electronic energy": 48.4, "spin–orbit shift": 0.0, "PBE0-D3(BJ) zero-point energy": 2.0, "heating to 298 K": -3.3}, "PBE0-D3(BJ)_entropy_at_298_K_J_per_mol_K": 23, "ωB97M-V_Gibbs_energy_at_1_bar_kJ_per_mol": {"298 K": 40, "500 K": 33, "700 K": 25}, "D3(BJ)_dispersion's_part_of_PBE0's_value_kJ_per_mol": 6.0}, "barrier": {"path": "One step, in the reactant's spin, in which one molecule of the co-reactant binds to the centre, and passes a hydrogen to the leaving ligand's donor atom. No other mechanism was searched, and one may be faster. Any complex of the two reactants isn't calculated here. Where a Lewis acid meets a base such as NH3 or H2O, the barrier from their complex can be higher by 100 kJ/mol or more.", "search": "It's the lowest found in 48 tries with the learned potential OrbMol-v2, refined in PBE0-D3(BJ). Only the potential's own saddle, which lies close by, was followed downhill to both sides.", "check_against_measurements": "This kind of step is unchecked, as the check had no such case. A check on 9 measured activation energies (of β-hydride elimination from alkyls of B, Al and Ga, and of the decay of SiH4, Si2H6 and GeH4) missed its marks, as only 5 gave a saddle in PBE0. With ωB97M-V added for such saddles, 9 of the same cases give one, and ωB97M-V is off by a mean of 10 kJ/mol (6.3%), and most on Si2H6, whose saddle lies under its products. Its changes between like molecules are 83% off, and too few are clear for a verdict.", "from_the_separate_reactants_to_the_saddle_without_tunnelling": {"enthalpy_at_298_K_kJ_per_mol": {"ωB97M-V": 53.6, "PBE0-D3(BJ)": 48.8, "r²SCAN-D4": 44.9, "ωB97M(2)": 53.5}, "agreement": "The 4 values agree on its sign. They span 9 kJ/mol, or 16% of ωB97M-V's.", "its_parts_kJ_per_mol": {"ωB97M-V electronic energy": 61.3, "spin–orbit shift": 0.0, "PBE0-D3(BJ) zero-point energy": -1.9, "heating to 298 K": -5.8}, "PBE0-D3(BJ)_entropy_at_298_K_J_per_mol_K": -171, "ωB97M-V_Gibbs_energy_at_1_bar_kJ_per_mol": {"298 K": 104, "500 K": 139, "700 K": 172}, "D3(BJ)_dispersion's_part_of_PBE0's_value_kJ_per_mol": -12.2}, "saddle_in_PBE0-D3(BJ)": {"imaginary_wavenumber_cm⁻¹": 971, "breaking": [{"bond": "N–H", "length_Å": 1.345, "order": 0.4}, {"bond": "V–O", "length_Å": 2.052, "order": 0.38}], "forming": [{"bond": "O–H", "length_Å": 1.145, "order": 0.46}, {"bond": "V–N", "length_Å": 2.055, "order": 0.56}], "moving_hydrogen's_intrinsic_charge_e": 0.34, "centre's_intrinsic_charge_e": 1.5, "atoms_Å": "V 0.000 0.000 0.000; C 0.989 3.508 0.720; C 1.756 2.277 0.290; O 0.960 1.434 -0.504; H 0.146 3.222 1.352; H 1.631 4.183 1.290; H 0.608 4.048 -0.149; H 2.624 2.567 -0.313; H 2.122 1.744 1.173; C -1.661 2.357 -2.514; C -0.833 1.126 -2.815; O -0.952 0.143 -1.812; H -2.720 2.105 -2.419; H -1.560 3.089 -3.317; H -1.327 2.822 -1.585; H -1.145 0.682 -3.767; H 0.221 1.398 -2.899; C 3.210 -1.498 -0.351; C 2.000 -2.052 0.366; O 0.803 -1.536 -0.163; H 4.123 -1.933 0.060; H 3.260 -0.414 -0.239; H 3.164 -1.730 -1.416; H 1.956 -3.140 0.263; H 2.047 -1.815 1.435; C 0.543 -0.164 4.075; C -0.326 -0.287 2.841; O 0.291 0.344 1.756; H 0.723 0.887 4.309; H 1.509 -0.645 3.914; H 0.061 -0.634 4.935; H -0.514 -1.349 2.625; H -1.305 0.173 3.033; N -2.041 -0.061 0.231; H -1.835 0.134 -1.083; H -2.415 -0.955 0.522; H -2.446 0.650 0.826"}}, "rates": {"method": "Transition-state theory for this one path, with no tunnelling or recrossing, for a free precursor molecule in 100 Pa of the co-reactant. It's capped where the step or its reverse would outrun the collisions of hard spheres 5 Å across. Where the two bind by over about 90 kJ/mol, most of the precursor can be held as their complex, and reacts more slowly than this. It's the forward rate alone, in the high-pressure limit, so a small molecule at a reactor's pressure can be far slower, and a surface far faster. The rates aren't checked against measurements, and an error of 10 kJ/mol changes one 8-fold at 300 °C. The methods share their entropies, whose error can be tenfold too, and isn't in the spread.", "200 °C": {"log10_of_the_rate_per_s": {"ωB97M-V": -4.8, "PBE0-D3(BJ)": -4.3, "r²SCAN-D4": -3.8, "ωB97M(2)": -4.8}, "spread_across_methods_in_powers_of_ten": 1.0, "in_ωB97M-V": {"set_by": "the saddle", "ΔH_kJ_per_mol": 54, "log10_of_the_prefactor_of_exp(−ΔH/RT)_per_s": 1.2}}, "300 °C": {"log10_of_the_rate_per_s": {"ωB97M-V": -3.7, "PBE0-D3(BJ)": -3.2, "r²SCAN-D4": -2.9, "ωB97M(2)": -3.7}, "spread_across_methods_in_powers_of_ten": 0.8, "in_ωB97M-V": {"set_by": "the saddle", "ΔH_kJ_per_mol": 55, "log10_of_the_prefactor_of_exp(−ΔH/RT)_per_s": 1.3}}, "400 °C": {"log10_of_the_rate_per_s": {"ωB97M-V": -2.8, "PBE0-D3(BJ)": -2.5, "r²SCAN-D4": -2.2, "ωB97M(2)": -2.8}, "spread_across_methods_in_powers_of_ten": 0.7, "in_ωB97M-V": {"set_by": "the saddle", "ΔH_kJ_per_mol": 56, "log10_of_the_prefactor_of_exp(−ΔH/RT)_per_s": 1.5}}}, "species": [{"species": "V(OEt)4", "name": "tetraethoxovanadium", "formula": "C8H20O4V", "spin": "doublet", "⟨S²⟩_in_ωB97M-V": 0.756, "starts_relaxed": {"by the learned potential": 56, "by DFT, until clearly higher": 2}, "in_PBE0-D3(BJ)": {"bonds_to_the_centre": [{"ligand": "OEt", "count": 2, "distances_Å": {"V–O": 1.778}, "bond_order": 0.93, "relaxed_force_constant_N_per_m": 381, "ligand's_intrinsic_charge_e": -0.38}, {"ligand": "OEt", "count": 2, "distances_Å": {"V–O": 1.763}, "bond_order": 0.95, "relaxed_force_constant_N_per_m": 390, "ligand's_intrinsic_charge_e": -0.36}], "angles_degrees": {"O–V–O": [102, 108, 110, 112, 114]}, "centre's_charge_e": {"intrinsic": 1.5, "Bader": 2.16}, "centre's_intrinsic_spin_population": 1.02, "dipole_moment_D": 1.73, "highest_filled_level_eV": -6.09, "orbital_gap_eV": 4.52, "zero_point_energy_kJ_per_mol": 739.6, "entropy_at_298_K_J_per_mol_K": 600, "strongest_harmonic_infrared_bands_[cm⁻¹,km/mol]": [[662, 179], [689, 303], [1096, 333], [1125, 219], [1132, 316]], "atoms_Å": "V 0.000 0.000 0.000; C 1.319 3.308 0.447; C 2.031 1.973 0.438; O 1.379 1.048 -0.402; H 0.316 3.199 0.865; H 1.865 4.029 1.059; H 1.235 3.707 -0.565; H 3.054 2.091 0.064; H 2.092 1.579 1.459; C -2.814 2.180 0.004; C -2.004 1.711 -1.184; O -1.407 0.455 -0.960; H -3.597 1.458 0.243; H -3.286 3.139 -0.217; H -2.179 2.304 0.883; H -2.646 1.609 -2.065; H -1.227 2.445 -1.431; C 2.755 -2.337 -0.206; C 1.459 -2.389 0.571; O 0.427 -1.709 -0.107; H 3.537 -2.884 0.324; H 3.082 -1.304 -0.339; H 2.626 -2.785 -1.192; H 1.133 -3.426 0.704; H 1.597 -1.962 1.573; C -1.474 0.632 3.778; C -1.286 -0.196 2.528; O -0.285 0.381 1.722; H -1.786 1.646 3.523; H -0.540 0.693 4.338; H -2.237 0.188 4.422; H -0.996 -1.221 2.791; H -2.232 -0.262 1.974"}}, {"species": "NH3", "name": "ammonia", "formula": "H3N", "smiles": "N", "spin": "singlet"}, {"species": "V(NH2)(OEt)3", "name": "amidotriethoxovanadium", "formula": "C6H17NO3V", "spin": "doublet", "⟨S²⟩_in_ωB97M-V": 0.758, "starts_relaxed": {"by the learned potential": 60, "by DFT, until clearly higher": 3}, "in_PBE0-D3(BJ)": {"bonds_to_the_centre": [{"ligand": "NH2", "count": 1, "distances_Å": {"V–N": 1.833}, "bond_order": 1.07, "relaxed_force_constant_N_per_m": 362, "ligand's_intrinsic_charge_e": -0.31}, {"ligand": "OEt", "count": 1, "distances_Å": {"V–O": 1.788}, "bond_order": 0.9, "relaxed_force_constant_N_per_m": 362, "ligand's_intrinsic_charge_e": -0.41}, {"ligand": "OEt", "count": 2, "distances_Å": {"V–O": 1.766}, "bond_order": 0.94, "relaxed_force_constant_N_per_m": 387, "ligand's_intrinsic_charge_e": -0.37}], "angles_degrees": {"N–V–O": [99, 110], "O–V–O": [111, 112, 113]}, "centre's_charge_e": {"intrinsic": 1.46, "Bader": 2.12}, "centre's_intrinsic_spin_population": 1.05, "dipole_moment_D": 1.02, "highest_filled_level_eV": -6.14, "orbital_gap_eV": 4.75, "zero_point_energy_kJ_per_mol": 621.7, "entropy_at_298_K_J_per_mol_K": 544, "strongest_harmonic_infrared_bands_[cm⁻¹,km/mol]": [[673, 178], [695, 164], [1101, 238], [1142, 450], [3015, 140]], "atoms_Å": "V 0.000 0.000 0.000; N -1.495 0.328 1.008; H -1.576 0.985 1.771; H -2.366 -0.160 0.851; C -0.469 -3.272 -2.345; C 0.076 -1.883 -2.106; O -0.674 -1.233 -1.106; H -1.519 -3.222 -2.639; H 0.091 -3.771 -3.139; H -0.396 -3.876 -1.439; H 0.027 -1.294 -3.030; H 1.136 -1.942 -1.820; C -0.776 1.777 -2.921; C -0.253 2.379 -1.635; O 0.486 1.455 -0.875; H 0.048 1.406 -3.533; H -1.321 2.528 -3.496; H -1.451 0.945 -2.711; H -1.085 2.761 -1.032; H 0.409 3.223 -1.855; C 0.956 -3.022 1.444; C 1.315 -1.660 1.995; O 1.292 -0.657 1.010; H 1.023 -3.777 2.231; H 1.637 -3.304 0.639; H -0.062 -3.025 1.050; H 2.326 -1.677 2.417; H 0.626 -1.386 2.803"}}, {"species": "EtOH", "name": "ethanol", "formula": "C2H6O", "smiles": "CCO", "spin": "singlet"}], "run_times": ["search over shapes, conformers and spins, with the learned potential OrbMol-v2, 4 runs (4 to 33 atoms): 11 to 872 s each on 4 vCPUs (AMD EPYC).", "PBE0-D3(BJ) relaxations and vibrations, in the DFT code, 2 runs (28 to 33 atoms): 1,160 to 1,192 s each on 16 vCPUs (AMD EPYC).", "single points in four functionals, with PBE0's charges and bond orders, in the DFT code, 3 runs (28 to 37 atoms): 398 to 521 s each on 16 vCPUs (AMD EPYC).", "PBE0-D3(BJ) relaxations and vibrations, in the DFT code, 2 runs (4 to 9 atoms): 7 to 13 s each on 4 vCPUs (AMD EPYC).", "single points in four functionals, with PBE0's charges and bond orders, in the DFT code, 2 runs (4 to 9 atoms): 15 to 28 s each on 4 vCPUs (AMD EPYC).", "search for the saddle point, with the learned potential OrbMol-v2 (37 atoms): 2,217 s on 4 vCPUs (AMD EPYC).", "PBE0-D3(BJ) saddle search and vibrations, in the DFT code (37 atoms): 827 s on 16 vCPUs (AMD EPYC)."]}